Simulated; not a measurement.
{"formula": "Zr3IrPtAuZn3", "space_group": "P-6", "property": "Bader charges", "method": {"name": "r²SCAN, with Bader's analysis of the density", "program": "our DFT code", "known_error": "In our tests on over 100 crystals, our DFT code's and VASP's mean charges of an element differed by 0.01 e in the median, and by about 0.3 e at most, in perchlorates, where our DFT code's match a calculation with all the electrons."}, "notes": ["A Bader charge is not an oxidation state: in a salt it's usually smaller, and in an alloy it also counts how the atoms share the space.", "Our own script averages the atoms' charges, and gives any maximum of the density on a bond between two like atoms of a non-metal or metalloid to those atoms.", "Electrons between the atoms, as in an electride, count as an atom's unless the density has a maximum there.", "The values leave out spin–orbit coupling."], "values": {"mean_charges_e": {"Zr": 1.72, "Ir": -2.04, "Pt": -1.85, "Au": -1.32, "Zn": 0.02}, "mean_basin_volumes_Å3": {"Zr": 13.8, "Ir": 24.4, "Pt": 24.7, "Au": 23.2, "Zn": 14.6}}, "structure": {"cell": {"a": 7.283, "c": 3.426}, "sites": [["Zr", "3j", 0.0663, 0.3248, 0], ["Ir", "1b", 0, 0, 0.5], ["Pt", "1d", "1/3", "2/3", 0.5], ["Au", "1e", "2/3", "1/3", 0], ["Zn", "3k", 0.3944, 0.3346, 0.5]], "relaxed_in": "r²SCAN", "starting_structure": "a calculated one from the Open Quantum Materials Database"}, "ground_state": {"method": "r²SCAN", "program": "our DFT code", "energy_above_hull_meV_per_atom": 0, "magnetic_order": "none"}, "run_times": {"this_property": ["Our DFT code, r²SCAN single point with Bader charges (9 atoms, 686 k-points): 39 s on 4 vCPUs (AMD EPYC)."]}}